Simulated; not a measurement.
{"formula": "Sc3MgN", "space_group": "P2/m", "property": "electric field gradients and quadrupole couplings", "method": {"name": "r²SCAN", "program": "dft", "known_error": "In our tests on 74 crystals, none a known magnet or with a U, 83 quadrupole couplings lay typically 10% from the measured ones, but small ones can be far off, and in four salts with nearly degenerate d orbitals Fe's Mössbauer splittings were mostly 1.6 to 3 times too large."}, "notes": ["The gradients are those of the magnetic state, whose order, uneven filling of the orbitals or slight distortion can give a site a gradient or an asymmetry that the structure's symmetry forbids."], "caution": "Some of these results are doubtful; see the notes after them.", "structure": {"cell": {"a": 5.552, "b": 3.236, "c": 10.604, "beta": 89.63}, "sites": [["Sc", "2m", 0.3163, 0, 0.619], ["Sc", "2m", 0.3349, 0, 0.1178], ["Sc", "2n", 0.1703, 0.5, 0.887], ["Mg", "2n", 0.1823, 0.5, 0.3704], ["N", "1a", 0, 0, 0], ["N", "1e", 0.5, 0.5, 0]], "relaxed_in": "r²SCAN", "starting_structure": "a calculated one from the Alexandria database"}, "values": {"sites": null}, "ground_state": {"method": "r²SCAN", "program": "dft", "energy_above_hull_meV_per_atom": 60, "magnetic_order": "ferrimagnetic", "kind_of_order_is_decided_in_this_method": false}, "notes_on_the_results": {"notes": ["The gradients are for atoms at rest. Vzz is the tensor's principal value of largest size, in 10²¹ V/m², and η its asymmetry. C_Q is the size of eQVzz/h, for ⁴⁵Sc, which has spin 7/2 and Q = −220 mb (Stone, IAEA, INDC(NDS)-0833, 2021). A site's number counts its element's sites in the structure's order. None is given as a value, since a gradient at Sc didn't settle.", "The gradient at Sc1 didn't settle, since its Vzz of about −1.12 changes by 0.60 on a coarser mesh of k-points.", "The gradient at Sc2 didn't settle, since its Vzz of about +0.65 changes by 0.53 on a coarser mesh of k-points.", "The gradient at Sc3 didn't settle, since its Vzz of about +0.68 changes by 0.49 on a coarser mesh of k-points.", "Vzz at other sites: Mg −0.50, N1 +0.52, N2 −0.64. Vzz at Mg is unsure, since it changes much with the k-points.", "At another element's site that isn't called unsure, a coarser mesh of k-points may change the gradient by up to a quarter, or by 0.04 × 10²¹ V/m² where it is small.", "The remaining notes are on the crystal's structure and ground state.", "The crystal lies 60 meV per atom above another structure of this formula, one from Alexandria in space group Pm-3m.", "The magnetic order is undecided, since the lowest states are too close to rank with confidence. DFT often gives a metal weak moments that the real one lacks, so this one's may not be real."]}, "run_times": {"this_property": ["r²SCAN single point with electric field gradients, 2 runs (10 atoms, 2,090 k-points, spin-polarised): 12 to 15 min each on 32 vCPUs (Intel Xeon).", "r²SCAN single point with electric field gradients (10 atoms, 936 k-points, spin-polarised): 2.4 min on 16 vCPUs (AMD EPYC).", "r²SCAN single point with electric field gradients, with its SCF unconverged (10 atoms, 2,090 k-points, spin-polarised): 7.1 min on 16 vCPUs (AMD EPYC).", "Together these used 17 vCPU-hours."]}}